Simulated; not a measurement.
{"series": "A free film of a compound in the phase monoclinic (P2₁/c) with (001) faces, 6 layers of cations thick, in a 2×1 cell, at its crystal's own lattice, bare, doped with 1 × (1 La for the host's cation and 1 F for O) in the cell", "what_changes": "the compound", "about": "These values are gathered from the members' own records, and the series may have further members that aren't given here. A pair of members is compared in the methods that have both. The methods disagree on it if two put it in opposite orders, each by more than any stated margin, and it's otherwise too close to tell if one is within that margin. Signs are counted likewise. A percentage is null where the mean size is within the margin. Agreement between methods doesn't show that they're right.", "quantities": [{"quantity": "the segregation energy from the second to the top layer, in eV for each atom of the first-named dopant", "methods_and_checks": ["Single points, in VASP unless another code is named, on r²SCAN+rVV10 structures that the learned potential PET-MAD searched, at 0 K with static nuclei. One-shot HSE06 is HSE06's energy and levels on r²SCAN+rVV10's orbitals, without self-consistency. Each member is in the lowest form that was found to keep its phase and its dopants' depth, and their sites in those needn't be alike. r²SCAN+rVV10's segregation energies, against 4 estimated from annealed surfaces (Y in ZrO2 and Al2O3, Ca in MgO and Mg in Al2O3): 143% off on average (our mark is 50%), and 3 are too large in size; 4 of 4 have the right sign. This missed our marks. Their trends across dopants, and the solution energies, are unchecked. A search with twice the effort, from another seed, found a lower form, by over 0.05 eV a cell, in 3 of 35 of the dopants' depths that keep their phase. The largest gain was 1.05 eV a cell, or 70% of their mean solution energy."], "members": [{"member": "HfO2", "note": "Its record lists doubts.", "r²SCAN+rVV10": -2.141, "r²SCAN": -2.1, "PBEsol": -1.861, "LDA": -1.881, "one-shot HSE06": -2.008}, {"member": "ZrO2", "note": "Its record lists doubts.", "r²SCAN+rVV10": -1.47, "r²SCAN": -1.472, "PBEsol": -1.261, "LDA": -1.23, "one-shot HSE06": -1.448}, {"member": "Hf0.5Zr0.5O2", "note": "Its record lists doubts.", "r²SCAN+rVV10": -1.735, "r²SCAN": -1.724, "PBEsol": -1.501, "LDA": -1.458, "one-shot HSE06": -1.665}], "agreement": {"margin": 0.03, "all methods": {"on_each_member's_sign": {"agree": 3, "disagree": 0}, "on_each_pair's_order": {"agree": 3, "disagree": 0}}, "r²SCAN against r²SCAN+rVV10": {"on_each_member's_sign": {"agree": 3, "disagree": 0}, "on_each_pair's_order": {"agree": 3, "disagree": 0}, "mean_difference": 0.0167, "mean_absolute_difference_as_percent_of_the_mean_size": 1.0, "mean_absolute_difference_in_changes_between_members_as_percent_of_their_mean_size": 6.4}, "PBEsol against r²SCAN+rVV10": {"on_each_member's_sign": {"agree": 3, "disagree": 0}, "on_each_pair's_order": {"agree": 3, "disagree": 0}, "mean_difference": 0.241, "mean_absolute_difference_as_percent_of_the_mean_size": 13.5, "mean_absolute_difference_in_changes_between_members_as_percent_of_their_mean_size": 10.6}, "LDA against r²SCAN+rVV10": {"on_each_member's_sign": {"agree": 3, "disagree": 0}, "on_each_pair's_order": {"agree": 3, "disagree": 0}, "mean_difference": 0.259, "mean_absolute_difference_as_percent_of_the_mean_size": 14.5, "mean_absolute_difference_in_changes_between_members_as_percent_of_their_mean_size": 5.5}, "one-shot HSE06 against r²SCAN+rVV10": {"on_each_member's_sign": {"agree": 3, "disagree": 0}, "on_each_pair's_order": {"agree": 3, "disagree": 0}, "mean_difference": 0.075, "mean_absolute_difference_as_percent_of_the_mean_size": 4.2, "mean_absolute_difference_in_changes_between_members_as_percent_of_their_mean_size": 16.5}}}, {"quantity": "the solution energy in the top layer, against the dopants' and the host's own compounds and free HF and H2O at 0 K, in eV for each atom of the first-named dopant", "methods_and_checks": ["Single points, in VASP unless another code is named, on r²SCAN+rVV10 structures that the learned potential PET-MAD searched, at 0 K with static nuclei. One-shot HSE06 is HSE06's energy and levels on r²SCAN+rVV10's orbitals, without self-consistency. Each member is in the lowest form that was found to keep its phase and its dopants' depth, and their sites in those needn't be alike. r²SCAN+rVV10's segregation energies, against 4 estimated from annealed surfaces (Y in ZrO2 and Al2O3, Ca in MgO and Mg in Al2O3): 143% off on average (our mark is 50%), and 3 are too large in size; 4 of 4 have the right sign. This missed our marks. Their trends across dopants, and the solution energies, are unchecked. A search with twice the effort, from another seed, found a lower form, by over 0.05 eV a cell, in 3 of 35 of the dopants' depths that keep their phase. The largest gain was 1.05 eV a cell, or 70% of their mean solution energy."], "members": [{"member": "HfO2", "note": "Its record lists doubts.", "r²SCAN+rVV10": -3.016, "r²SCAN": -2.927, "PBEsol": -2.709, "LDA": -3.003, "one-shot HSE06": -2.844}, {"member": "ZrO2", "note": "Its record lists doubts.", "r²SCAN+rVV10": -2.627, "r²SCAN": -2.57, "PBEsol": -2.295, "LDA": -2.54, "one-shot HSE06": -2.499}, {"member": "Hf0.5Zr0.5O2", "note": "Its record lists doubts.", "r²SCAN+rVV10": -2.873, "r²SCAN": -2.792, "PBEsol": -2.615, "LDA": -2.891, "one-shot HSE06": -2.757}], "agreement": {"margin": 0.03, "all methods": {"on_each_member's_sign": {"agree": 3, "disagree": 0}, "on_each_pair's_order": {"agree": 3, "disagree": 0}}, "r²SCAN against r²SCAN+rVV10": {"on_each_member's_sign": {"agree": 3, "disagree": 0}, "on_each_pair's_order": {"agree": 3, "disagree": 0}, "mean_difference": 0.0757, "mean_absolute_difference_as_percent_of_the_mean_size": 2.7, "mean_absolute_difference_in_changes_between_members_as_percent_of_their_mean_size": 8.2}, "PBEsol against r²SCAN+rVV10": {"on_each_member's_sign": {"agree": 3, "disagree": 0}, "on_each_pair's_order": {"agree": 3, "disagree": 0}, "mean_difference": 0.299, "mean_absolute_difference_as_percent_of_the_mean_size": 10.5, "mean_absolute_difference_in_changes_between_members_as_percent_of_their_mean_size": 19.0}, "LDA against r²SCAN+rVV10": {"on_each_member's_sign": {"agree": 3, "disagree": 0}, "on_each_pair's_order": {"agree": 3, "disagree": 0}, "mean_difference": 0.0273, "mean_absolute_difference_as_percent_of_the_mean_size": 1.4, "mean_absolute_difference_in_changes_between_members_as_percent_of_their_mean_size": 27.0}, "one-shot HSE06 against r²SCAN+rVV10": {"on_each_member's_sign": {"agree": 3, "disagree": 0}, "on_each_pair's_order": {"agree": 3, "disagree": 0}, "mean_difference": 0.139, "mean_absolute_difference_as_percent_of_the_mean_size": 4.9, "mean_absolute_difference_in_changes_between_members_as_percent_of_their_mean_size": 14.4}}}, {"quantity": "the segregation energy from the middle to the top layer, in eV for each atom of the first-named dopant", "methods_and_checks": ["Single points, in VASP unless another code is named, on r²SCAN+rVV10 structures that the learned potential PET-MAD searched, at 0 K with static nuclei. One-shot HSE06 is HSE06's energy and levels on r²SCAN+rVV10's orbitals, without self-consistency. Each member is in the lowest form that was found to keep its phase and its dopants' depth, and their sites in those needn't be alike. r²SCAN+rVV10's segregation energies, against 4 estimated from annealed surfaces (Y in ZrO2 and Al2O3, Ca in MgO and Mg in Al2O3): 143% off on average (our mark is 50%), and 3 are too large in size; 4 of 4 have the right sign. This missed our marks. Their trends across dopants, and the solution energies, are unchecked. A search with twice the effort, from another seed, found a lower form, by over 0.05 eV a cell, in 3 of 35 of the dopants' depths that keep their phase. The largest gain was 1.05 eV a cell, or 70% of their mean solution energy."], "members": [{"member": "ZrO2", "note": "Its record lists doubts.", "r²SCAN+rVV10": -1.84, "r²SCAN": -1.881, "PBEsol": -1.661, "LDA": -1.59, "one-shot HSE06": -1.905}, {"member": "Hf0.5Zr0.5O2", "note": "Its record lists doubts.", "r²SCAN+rVV10": -2.26, "r²SCAN": -2.27, "PBEsol": -2.171, "LDA": -2.176, "one-shot HSE06": -2.349}], "agreement": {"margin": 0.03, "all methods": {"on_each_member's_sign": {"agree": 2, "disagree": 0}, "on_each_pair's_order": {"agree": 1, "disagree": 0}}, "r²SCAN against r²SCAN+rVV10": {"on_each_member's_sign": {"agree": 2, "disagree": 0}, "on_each_pair's_order": {"agree": 1, "disagree": 0}, "mean_difference": -0.0255, "mean_absolute_difference_as_percent_of_the_mean_size": 1.2, "mean_absolute_difference_in_changes_between_members_as_percent_of_their_mean_size": 7.4}, "PBEsol against r²SCAN+rVV10": {"on_each_member's_sign": {"agree": 2, "disagree": 0}, "on_each_pair's_order": {"agree": 1, "disagree": 0}, "mean_difference": 0.134, "mean_absolute_difference_as_percent_of_the_mean_size": 6.5, "mean_absolute_difference_in_changes_between_members_as_percent_of_their_mean_size": 21.4}, "LDA against r²SCAN+rVV10": {"on_each_member's_sign": {"agree": 2, "disagree": 0}, "on_each_pair's_order": {"agree": 1, "disagree": 0}, "mean_difference": 0.167, "mean_absolute_difference_as_percent_of_the_mean_size": 8.1, "mean_absolute_difference_in_changes_between_members_as_percent_of_their_mean_size": 39.5}, "one-shot HSE06 against r²SCAN+rVV10": {"on_each_member's_sign": {"agree": 2, "disagree": 0}, "on_each_pair's_order": {"agree": 1, "disagree": 0}, "mean_difference": -0.077, "mean_absolute_difference_as_percent_of_the_mean_size": 3.8, "mean_absolute_difference_in_changes_between_members_as_percent_of_their_mean_size": 5.7}}}, {"quantity": "the segregation energy from the middle to the second layer, in eV for each atom of the first-named dopant", "methods_and_checks": ["Single points, in VASP unless another code is named, on r²SCAN+rVV10 structures that the learned potential PET-MAD searched, at 0 K with static nuclei. One-shot HSE06 is HSE06's energy and levels on r²SCAN+rVV10's orbitals, without self-consistency. Each member is in the lowest form that was found to keep its phase and its dopants' depth, and their sites in those needn't be alike. r²SCAN+rVV10's segregation energies, against 4 estimated from annealed surfaces (Y in ZrO2 and Al2O3, Ca in MgO and Mg in Al2O3): 143% off on average (our mark is 50%), and 3 are too large in size; 4 of 4 have the right sign. This missed our marks. Their trends across dopants, and the solution energies, are unchecked. A search with twice the effort, from another seed, found a lower form, by over 0.05 eV a cell, in 3 of 35 of the dopants' depths that keep their phase. The largest gain was 1.05 eV a cell, or 70% of their mean solution energy."], "members": [{"member": "ZrO2", "note": "Its record lists doubts.", "r²SCAN+rVV10": -0.37, "r²SCAN": -0.409, "PBEsol": -0.399, "LDA": -0.36, "one-shot HSE06": -0.457}, {"member": "Hf0.5Zr0.5O2", "note": "Its record lists doubts.", "r²SCAN+rVV10": -0.525, "r²SCAN": -0.546, "PBEsol": -0.67, "LDA": -0.718, "one-shot HSE06": -0.685}], "agreement": {"margin": 0.03, "all methods": {"on_each_member's_sign": {"agree": 2, "disagree": 0}, "on_each_pair's_order": {"agree": 1, "disagree": 0}}, "r²SCAN against r²SCAN+rVV10": {"on_each_member's_sign": {"agree": 2, "disagree": 0}, "on_each_pair's_order": {"agree": 1, "disagree": 0}, "mean_difference": -0.03, "mean_absolute_difference_as_percent_of_the_mean_size": 6.7, "mean_absolute_difference_in_changes_between_members_as_percent_of_their_mean_size": 11.6}, "PBEsol against r²SCAN+rVV10": {"on_each_member's_sign": {"agree": 2, "disagree": 0}, "on_each_pair's_order": {"agree": 1, "disagree": 0}, "mean_difference": -0.087, "mean_absolute_difference_as_percent_of_the_mean_size": 19.4, "mean_absolute_difference_in_changes_between_members_as_percent_of_their_mean_size": 74.8}, "LDA against r²SCAN+rVV10": {"on_each_member's_sign": {"agree": 2, "disagree": 0}, "on_each_pair's_order": {"agree": 1, "disagree": 0}, "mean_difference": -0.0915, "mean_absolute_difference_as_percent_of_the_mean_size": 22.7, "mean_absolute_difference_in_changes_between_members_as_percent_of_their_mean_size": 131.0}, "one-shot HSE06 against r²SCAN+rVV10": {"on_each_member's_sign": {"agree": 2, "disagree": 0}, "on_each_pair's_order": {"agree": 1, "disagree": 0}, "mean_difference": -0.124, "mean_absolute_difference_as_percent_of_the_mean_size": 27.6, "mean_absolute_difference_in_changes_between_members_as_percent_of_their_mean_size": 47.1}}}, {"quantity": "the solution energy in the middle, against the dopants' and the host's own compounds and free HF and H2O at 0 K, in eV for each atom of the first-named dopant", "methods_and_checks": ["Single points, in VASP unless another code is named, on r²SCAN+rVV10 structures that the learned potential PET-MAD searched, at 0 K with static nuclei. One-shot HSE06 is HSE06's energy and levels on r²SCAN+rVV10's orbitals, without self-consistency. Each member is in the lowest form that was found to keep its phase and its dopants' depth, and their sites in those needn't be alike. r²SCAN+rVV10's segregation energies, against 4 estimated from annealed surfaces (Y in ZrO2 and Al2O3, Ca in MgO and Mg in Al2O3): 143% off on average (our mark is 50%), and 3 are too large in size; 4 of 4 have the right sign. This missed our marks. Their trends across dopants, and the solution energies, are unchecked. A search with twice the effort, from another seed, found a lower form, by over 0.05 eV a cell, in 3 of 35 of the dopants' depths that keep their phase. The largest gain was 1.05 eV a cell, or 70% of their mean solution energy."], "members": [{"member": "ZrO2", "note": "Its record lists doubts.", "r²SCAN+rVV10": -0.786, "r²SCAN": -0.689, "PBEsol": -0.635, "LDA": -0.95, "one-shot HSE06": -0.594}, {"member": "Hf0.5Zr0.5O2", "note": "Its record lists doubts.", "r²SCAN+rVV10": -0.613, "r²SCAN": -0.522, "PBEsol": -0.444, "LDA": -0.716, "one-shot HSE06": -0.408}], "agreement": {"margin": 0.03, "all methods": {"on_each_member's_sign": {"agree": 2, "disagree": 0}, "on_each_pair's_order": {"agree": 1, "disagree": 0}}, "r²SCAN against r²SCAN+rVV10": {"on_each_member's_sign": {"agree": 2, "disagree": 0}, "on_each_pair's_order": {"agree": 1, "disagree": 0}, "mean_difference": 0.094, "mean_absolute_difference_as_percent_of_the_mean_size": 13.4, "mean_absolute_difference_in_changes_between_members_as_percent_of_their_mean_size": 3.5}, "PBEsol against r²SCAN+rVV10": {"on_each_member's_sign": {"agree": 2, "disagree": 0}, "on_each_pair's_order": {"agree": 1, "disagree": 0}, "mean_difference": 0.16, "mean_absolute_difference_as_percent_of_the_mean_size": 22.9, "mean_absolute_difference_in_changes_between_members_as_percent_of_their_mean_size": 10.4}, "LDA against r²SCAN+rVV10": {"on_each_member's_sign": {"agree": 2, "disagree": 0}, "on_each_pair's_order": {"agree": 1, "disagree": 0}, "mean_difference": -0.133, "mean_absolute_difference_as_percent_of_the_mean_size": 19.1, "mean_absolute_difference_in_changes_between_members_as_percent_of_their_mean_size": 35.3}, "one-shot HSE06 against r²SCAN+rVV10": {"on_each_member's_sign": {"agree": 2, "disagree": 0}, "on_each_pair's_order": {"agree": 1, "disagree": 0}, "mean_difference": 0.199, "mean_absolute_difference_as_percent_of_the_mean_size": 28.4, "mean_absolute_difference_in_changes_between_members_as_percent_of_their_mean_size": 7.5}}}]}